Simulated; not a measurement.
{"formula": "ScI4", "space_group": "P-1", "property": "Bader charges", "method": {"name": "r²SCAN+rVV10, with Bader's analysis of the density", "program": "our DFT code", "known_error": "In our tests on over 100 crystals, our DFT code's and VASP's mean charges of an element differed by 0.01 e in the median, and by about 0.3 e at most, in perchlorates, where our DFT code's match a calculation with all the electrons."}, "notes": ["Sites are numbered by element in the order of the structure's list, and are given only where an element's atoms differ by 0.05 e or more.", "A Bader charge is not an oxidation state: in a salt it's usually smaller, and in an alloy it also counts how the atoms share the space.", "Our own script averages the atoms' charges, and gives any maximum of the density on a bond between two like atoms of a non-metal or metalloid to those atoms.", "The values leave out spin–orbit coupling.", "The remaining notes are on the crystal's structure and ground state.", "The gap of a halide in r²SCAN+rVV10 is typically 25 to 35% too narrow, by our tests."], "caution": "The crystal's structure or ground state is in some doubt; see the notes after the results.", "values": {"mean_charges_e": {"Sc": 1.79, "I": -0.45}, "charges_of_unlike_sites_e": {"I1": -0.6, "I2": -0.45, "I3": -0.13, "I4": -0.61}, "mean_basin_volumes_Å3": {"Sc": 11.3, "I": 48.7}}, "structure": {"cell": {"a": 7.341, "b": 8.028, "c": 7.576, "alpha": 73.85, "beta": 90.61, "gamma": 84.92}, "sites": [["Sc", "2i", 0.2581, 0.3932, 0.0994], ["I", "2i", 0.0471, 0.7074, 0.0885], ["I", "2i", 0.1742, 0.1933, 0.4454], ["I", "2i", 0.4175, 0.031, 0.1599], ["I", "2i", 0.4207, 0.5043, 0.7487]], "relaxed_in": "r²SCAN+rVV10", "starting_structure": "a calculated one from the Alexandria database"}, "ground_state": {"method": "r²SCAN+rVV10", "program": "our DFT code", "energy_above_hull_meV_per_atom": 57, "magnetic_order": "none"}, "notes_on_the_results": {"notes": ["The basins leave out 3% of the cell, where the density is under 0.001 electrons per bohr³.", "The remaining notes are on the crystal's structure and ground state.", "The crystal's relaxation moved far from the starting structure."]}, "run_times": {"this_property": ["Our DFT code, r²SCAN+rVV10 single point with Bader charges (10 atoms, 96 k-points): 19 s on 16 vCPUs (Intel Xeon)."]}}